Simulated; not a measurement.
{"formula": "NdAgP4O12", "space_group": "P2_1/c", "property": "relaxed structure and formation energy", "method": {"name": "r²SCAN", "program": "our DFT code", "known_error": "On compounds of trivalent lanthanides with 4f in the core in our tests, it missed measured volumes by 1.5% and five formation enthalpies by 0.1 eV per atom on average. Its competing phases and elements may have used any of our builds. Put on one zero, their energies agreed within 0.13 meV per atom in nine of ten, but about one magnetic run in fifty ended in another state."}, "notes": ["A learned potential took the relaxation's first steps, and DFT finished it. No distortion of lower symmetry was looked for, except any that an order of spins or orbitals brings, so the crystal may be unstable against one.", "The hull is built from a list of measured and predicted phases of these elements, in the same method. Most of those were relaxed by a learned potential and then loosely by DFT, which in a few left the potential's cell as it was.", "A label such as P1 counts that element's sites, in the structure's order.", "Our list of phases has no other structure of this formula, so none was compared.", "Nd is calculated as trivalent, with its 4f electrons held in the core, so their moment and levels are left out. Its PAW file is pslibrary's, regenerated with an added f projector that was set by agreement with VASP.", "Holding 4f in the core leaves false steps in formation energy from one lanthanide to the next. In our tests against measurement, and relative to La₂O₃, the sesquioxides in plain r²SCAN are bound too weakly by 0.4 eV for each Pr, 0.25 for Nd and 0.1 for Sm, and too strongly by up to 0.1 for Tb to Er and 0.2 for Tm. Gd's and Lu's, with 4f in the valence, are 0.15 and 0.2 too weak on that scale. The steps are smaller in alloys. The energy above the hull mostly cancels these steps. A frozen 4f shell overstates the lanthanides' contraction. In our r²SCAN tests against measured cells, insulators' volumes were typically 2% too large with Pr or Nd and 1 to 2% too small with Dy to Tm, against 0.5% too large with Y, La or Lu.", "r²SCAN puts Cu's and Ag's filled d levels too high, so such a compound's gap is typically 0.8 to 1.5 eV too narrow, and can close."], "values": {"formation_energy_eV_per_atom": -2.449, "energy_above_hull_meV_per_atom": 0, "band_gap_eV": 4.33, "gap_is_direct": true, "least_direct_gap_eV": 4.33, "density_g_per_cm3": 3.95, "volume_Å3_per_atom": 13.26, "magnetic_order_without_4f_moments": "none", "dimensions_of_bonding": 3, "is_polar": false, "nearest_neighbours_Å": {"P–O": 1.48, "Nd–O": 2.4, "Ag–O": 2.47}, "neighbours": {"Ag": "7 O at 2.47 to 3.01 Å [2 more O at 3.10 to 3.18 Å]", "Nd": "8 O at 2.40 to 2.52 Å", "P1, P2, P3 and P4": "4 O at 1.48 to 1.60 Å", "O1, O2, O7 and O10": "2 P at 1.59 to 1.60 Å (131 to 138° apart)", "O3, O4, O5, O8 and O9": "1 P at 1.49 to 1.50 Å, 1 Nd at 2.45 to 2.52 Å and 1 Ag at 2.47 to 2.67 Å", "O6 and O12": "1 P at 1.48 to 1.49 Å, 1 Nd at 2.40 to 2.43 Å and 1 Ag at 2.81 to 3.01 Å", "O11": "1 P at 1.49 Å and 1 Nd at 2.43 Å"}, "shortest_distances_of_other_pairs_Å": {"Ag–P": 3.03, "Ag–Nd": 3.65}, "lowest_mixture_of_other_formulas": [{"formula": "NdP3O9", "space_group": "C222_1", "share_of_atoms": 0.722, "formation_energy_eV_per_atom": -2.713, "structure_is_from": "the Materials Project"}, {"formula": "AgPO3", "space_group": "P2_1/c", "share_of_atoms": 0.278, "formation_energy_eV_per_atom": -1.708, "structure_is_from": "the Materials Project"}], "energy_above_that_mixture_meV_per_atom": -15}, "measured": ["Measured at an unlisted temperature: a = 7.271 Å, b = 13.170 Å, c = 12.272 Å and β = 125.85° (Izvestiya Akademii Nauk SSSR, Neorganicheskie Materialy 26, 1288, 1990; COD 1509481). The relaxed volume is 0.3% larger. In the measured cell, the relaxed fractional coordinates put every atom within 0.04 Å of its measured place.", "Measured: volume 13.23 Å³/atom (diffraction)."], "structure": {"cell": {"a": 7.275, "b": 13.174, "c": 12.279, "beta": 125.76}, "sites": [["Ag", "4e", 0.0658, 0.2254, 0.067], ["Nd", "4e", 0.4631, 0.2167, 0.9767], ["P", "4e", 0.0078, 0.5994, 0.2548], ["P", "4e", 0.1147, 0.6142, 0.7365], ["P", "4e", 0.3418, 0.6273, 0.1949], ["P", "4e", 0.4328, 0.0888, 0.6988], ["O", "4e", 0.0778, 0.514, 0.7931], ["O", "4e", 0.0967, 0.622, 0.1654], ["O", "4e", 0.0945, 0.1428, 0.8968], ["O", "4e", 0.1937, 0.6044, 0.4015], ["O", "4e", 0.1963, 0.1647, 0.2964], ["O", "4e", 0.2141, 0.6902, 0.8462], ["O", "4e", 0.2968, 0.5795, 0.7105], ["O", "4e", 0.3259, 0.7102, 0.1068], ["O", "4e", 0.3494, 0.1597, 0.584], ["O", "4e", 0.3549, 0.5225, 0.1344], ["O", "4e", 0.365, 0.1079, 0.7904], ["O", "4e", 0.4791, 0.1321, 0.1581]], "relaxed_in": "r²SCAN", "before_relaxation": {"source": "a measured one from the Crystallography Open Database", "space_group": "P2_1/c", "cell": {"a": 7.271, "b": 13.17, "c": 12.272, "beta": 125.85}, "sites": [["Ag", "4e", 0.0663, 0.2234, 0.067], ["Nd", "4e", 0.4643, 0.2165, 0.977], ["P", "4e", 0.0061, 0.5993, 0.2528], ["P", "4e", 0.114, 0.614, 0.7372], ["P", "4e", 0.3414, 0.6268, 0.1944], ["P", "4e", 0.4343, 0.0889, 0.699], ["O", "4e", 0.0789, 0.5134, 0.7949], ["O", "4e", 0.0963, 0.6224, 0.1643], ["O", "4e", 0.1004, 0.142, 0.8984], ["O", "4e", 0.1909, 0.6046, 0.3999], ["O", "4e", 0.1962, 0.164, 0.2982], ["O", "4e", 0.2134, 0.6915, 0.8464], ["O", "4e", 0.2958, 0.5806, 0.7118], ["O", "4e", 0.325, 0.7098, 0.106], ["O", "4e", 0.3522, 0.1598, 0.5862], ["O", "4e", 0.3552, 0.5225, 0.1332], ["O", "4e", 0.3688, 0.1077, 0.7898], ["O", "4e", 0.4785, 0.1328, 0.1565]]}}, "notes_on_the_results": {"notes": ["Through its 7 O, Ag shares faces with 2 Nd, an edge with 1 P, and corners with 1 Nd and 5 P. Through its 8 O, Nd shares faces with 2 Ag, and corners with 1 Ag and 8 P. Through its 4 O, P1 shares an edge with 1 Ag, and corners with 2 Nd and 2 P (P–O–P 134 to 138°). Through their 4 O, P2 and P3 each share corners with 2 Ag, 2 Nd and 2 P (P–O–P 131 to 138°). Through its 4 O, P4 shares corners with 1 Ag, 2 Nd and 2 P (P–O–P 131 to 132°).", "The formation energy is relative to fcc Ag, double hcp Nd, black P (measured enthalpies usually start from red P or else from white P, which lies higher) and O₂ molecules.", "The relaxed crystal is itself among the listed phases, one from the Materials Project, and the Materials Project or the COD lists a sample in its space group.", "No moments survive from a start with parallel spins.", "The band gap is direct, at Γ. The valence bands are as high at the zone-boundary point k = (0, 0.5, 0), to within 0.01 eV. Here k is in the reciprocal axes of the conventional cell."]}, "run_times": {"relaxation_and_ground_state": ["The learned potential PET-OMat, first guess at the structure, which DFT may not use (72 atoms): 27 s on 4 vCPUs (AMD EPYC).", "Our DFT code, r²SCAN single point, 2 runs (72 atoms): 15 s (12 k-points, spin-polarised) and 29 s (40 k-points) on 16 vCPUs (AMD EPYC).", "Our DFT code, r²SCAN relaxation (72 atoms, 12 k-points, 9 steps): 38 s on 16 vCPUs (AMD EPYC).", "Our DFT code, r²SCAN single point with band energies, 2 runs (72 atoms, 12 k-points): 33 s (bands at 21 k-points) and 51 s (bands at 56 k-points) on 16 vCPUs (AMD EPYC).", "Together these used 46 vCPU-minutes."]}}